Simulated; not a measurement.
{"material": "perovskite SrTiO₃ with 3 Ba for Sr in 4 formula units, in the lowest arrangement found, as a (111) film at 0% biaxial strain", "wanted": "its permittivity, soft modes and gap, as a capacitor's dielectric", "series": ["perovskite SrTiO₃ with 3 Ba for Sr in 4 formula units, in the lowest arrangement found, as a (hkl) film at 0% biaxial strain: the film's plane changes", "perovskite SrTiO₃ with n times 1 Ba for Sr, in the lowest arrangement found, as a (111) film at 0% biaxial strain: the share changes", "perovskite SrTiO₃ with 3 Ba for Sr in 4 formula units, in the lowest arrangement found, as a (111) film under biaxial strain: the strain changes"], "method": "Plane-wave PAW DFT in VASP 6.6.1 (a patched build, r10), at 0 K and without spin, in a neutral periodic cell, SrBa₃Ti₄O₁₂. It has a cutoff of 600 eV, mostly the GW potentials, a correction for Pulay stress, and 16 k-points, moved a quarter of a step off Γ. The learned potential PET-MAD searched for distortions from 33 shaken starts, and PBEsol relaxed its lowest 3 minima and went on from the lowest. Each functional relaxed the atoms and the lattice itself, and went on downhill wherever a vibration at Γ was unstable, alone or with a strain, whose stiffness was taken from the learned potential. So only distortions with this cell's period were tried. The film is a bulk cell with no surfaces, which can stretch and shear out of its plane. Its strain is counted from the stress-free cell's lattice in the same functional, made cubic at its own volume, and is positive in tension. Force constants are by central differences: along all 57 directions in PBEsol, and along the soft and polar ones (9 in r²SCAN+rVV10 and 12 in the LDA) in the others, with PBEsol's between the rest. Optical permittivities and Born charges are by perturbation theory, which VASP doesn't have for meta-GGAs. So each permittivity that is labelled r²SCAN+rVV10 has that functional's structure and forces, but PBEsol's optical part and Born charges on that structure. For fields of 1 MV/cm, the atoms are relaxed at fixed strain under the field's forces on their zero-field Born charges, with the symmetry that the field leaves. Gaps are on a finer mesh through Γ. A hybrid's is for the r²SCAN+rVV10 structure, as PBEsol's gap there plus the hybrid's change from it on a coarse mesh. The dielectric-dependent hybrid is PBE0 with its share of exact exchange set to 1 over PBEsol's mean optical permittivity there.", "definitions": "Permittivities are relative and at fixed strain, for one domain with classical ions at 0 K, and have no part from moving walls, hopping defects or carriers. a, b and c are the conventional axes of the ideal perovskite structure, as this cell deforms them. Where it shears them, values along a, b and c are along the three perpendicular directions that lie nearest to them. A mean is a third of the trace. A numerical range is for every force constant being 0.1 eV/Å² stiffer or softer, and a permittivity is given as over a value where a direction that carries a dipole is too flat to resolve. The permittivity between two fields is the change in electric displacement over the change in field, each applied to the relaxed cell. An axis's soft mode is the lowest transverse vibration that gives at least a tenth of the ions' permittivity along it, or else the one that gives most. Where several give about a tenth, a slight change in the forces can change which that is. Even with no strain, a film's plane can split equal vibrations, and so their share. A negative frequency is an imaginary one. A polar distortion is one that allows a polarisation which the ions on their ideal sites wouldn't, and may be only a dopant's off-centring. Shifts are from the nearest ideal sites, less the anions' mean shift. Their polarisation has no part from the electrons, and includes that of the atoms that move around a dopant or vacancy, which isn't ferroelectricity. Space groups hold within 0.012 Å, and coordinations are Hoppe's effective ones. A cell's framework is the bonds of the cations on Ti's sites, up to 1.3 times each one's mean length. The cell counts as its phase while it keeps most of the ideal framework's bonds, gains few others, and keeps roughly its shape, so it may be tilted, distorted, or rebuilt around a dopant.", "known_errors": ["Against measurements, where the first method is judged by marks that were set beforehand. In these checks alone, a cell with any polar distortion counts as having a 1/ε of 0, since none of the measured crystals is ferroelectric.", "1/ε of titanates and KTaO₃ at room temperature, in r²SCAN+rVV10, PBEsol and the LDA: 5 values are off by a mean 46%, 61% and 32%, or with signs −43%, −61% and −12% (mark 20%). That misses. Scored again afterwards, with each polar cell's own permittivity: 5 values are off by a mean 36%, 42% and 32%, or with signs −33%, −41% and −12%.", "1/ε of rutile, titanates and BaZrO₃ under 50 K, in r²SCAN+rVV10, PBEsol and the LDA: 6 values are off by a mean 32%, 49% and 31%, or with signs −27%, −49% and −2.7% (mark 20%). That misses.", "1/ε between undoped oxides or their axes, in r²SCAN+rVV10, PBEsol and the LDA: 20 changes are off by 23%, 24% and 26% of their mean size (mark 50%); the sign is right in 20, 20 and 20 of 20 (mark 80%). That passes. Scored again afterwards, with each polar cell's own permittivity: 20 changes are off by 24%, 26% and 26% of their mean size; the sign is right in 20, 19 and 20 of 20.", "1/ε with doping or alloying, in rutile, perovskites and MgO, where Al in rutile has only a sign, in r²SCAN+rVV10, PBEsol and the LDA: 7 changes are off by 132%, 122% and 136% of their mean size (mark 50%); the sign is right in 8, 5 and 7 of 10 (mark 80%). That misses. Scored again afterwards, with each polar cell's own permittivity: 7 changes are off by 62%, 72% and 63% of their mean size; the sign is right in 8, 6 and 7 of 10.", "Whether a crystal, alloy or strained film is ferroelectric when cold, in r²SCAN+rVV10, PBEsol and the LDA: it's right in 17, 15 and 17 of 19 (mark 80%). That passes.", "Anatase's soft mode under strain, with no measurement on strained rutile, in r²SCAN+rVV10, PBEsol and the LDA: 3 changes are off by 113%, 121% and 62% of their mean size (mark 50%); the sign is right in 3, 3 and 3 of 3 (mark 100%). That misses.", "SrTiO₃'s permittivity between ±1 MV/cm at room temperature, from a fit that is probably extrapolated, and which of two directions in rutile a field lowers more, in r²SCAN+rVV10, PBEsol and the LDA: 1 value is off by 39%, 54% and 17%, or with signs 39%, 54% and 17% (mark 30%); the sign is right in 1, 1 and 1 of 1 (mark 100%). That misses.", "Undoped oxides' soft modes at room temperature, in r²SCAN+rVV10, PBEsol and the LDA: 11 values are off by a mean 17%, 27% and 15%, or with signs −14%, −27% and −9% (mark 15%). That misses.", "Lattice constants from rutile to RuO₂, IrO₂ and SnO₂, in r²SCAN+rVV10, PBEsol and the LDA: 6 changes are off by 10%, 17% and 16% of their mean size (mark 20%); the sign is right in 6, 6 and 6 of 6 (mark 100%). That passes.", "Undoped oxides' lattice constants at room temperature, in r²SCAN+rVV10, PBEsol and the LDA: 12 values are off by a mean 0.2%, 0.3% and 1.2%, or with signs −0.2%, −0.3% and −1.2% (mark 0.5%). That passes.", "Undoped oxides' optical permittivity, which for the first method is PBEsol's on its structure, in r²SCAN+rVV10, PBEsol and the LDA: 7 values are off by a mean 15%, 16% and 15%, or with signs 15%, 16% and 15% (mark 10%). That misses.", "Undoped oxides' gaps, mostly optical ones, in HSE06, the dielectric-dependent hybrid, r²SCAN+rVV10, PBEsol and the LDA: 18 values are off by a mean 8%, 6%, 29%, 42% and 40%, or with signs −2.6%, 3.0%, −29%, −42% and −40% (mark 10%); 11 changes are off by 38%, 20%, 38%, 48% and 43% of their mean size (mark 50%); the sign is right in 10, 11, 10, 9 and 10 of 11 (mark 80%). That passes.", "Undoped SrTiO₃ is slightly ferroelectric here in r²SCAN+rVV10 and PBEsol, but not in the LDA, so a change that undoes this can raise its permittivity. The real crystal isn't polar even when cold, because of its ions' quantum motion, which is left out here.", "A ferroelectric cell's permittivity is that of one frozen domain. So a dopant or strain that makes it more polar can lower it here, and yet raise it at room temperature, by bringing the Curie point nearer. No such permittivity has a check against measurements.", "A finer k-mesh moved a soft mode's force constant by up to 0.1 eV/Å² in rutile, anatase and SrTiO₃, which is about 3% of a permittivity of 100, and 30% of one of 1,000. Equivalent axes can differ by as much. Four cases were repeated whole on finer meshes, which moved their gaps by under 1%.", "In the first 63 repeats in Quantum ESPRESSO, with other potentials, PBEsol's 1/ε differed by a median 3%. Soft crystals differed more: KTaO₃'s permittivity was about 330 here and 2,500 there, and BaO's 109 and 75.", "A doped cell is one arrangement, and not an average over them. So the arrangement, and the cell's shape, can decide the sign of a change, and of a trend with the share.", "The learned potential slightly favours polar forms. Of the first 135 cells that were searched again from another seed, two ended lower, by 1 and 4 meV per formula unit. "], "doubts": ["Some of these results are doubtful; see the notes after them."], "static_permittivity_normal_to_the_film": {"r²SCAN+rVV10": 82.6, "PBEsol": 91.0, "LDA": 157}, "static_permittivity_along_a_b_c": {"r²SCAN+rVV10": [62.8, 62.8, 86.8], "PBEsol": [70.3, 70.3, 95.9], "LDA": [121, 121, 166]}, "mean_static_permittivity": {"r²SCAN+rVV10": 70.8, "PBEsol": 78.8, "LDA": 136}, "principal_static_permittivities": {"r²SCAN+rVV10": [39.0, 76.5, 96.9], "PBEsol": [44.6, 85.3, 107], "LDA": [77.0, 148, 184]}, "optical_permittivity_along_a_b_c": {"PBEsol on the r²SCAN+rVV10 structure": [5.97, 5.97, 6.07], "PBEsol": [6.01, 6.01, 6.11], "LDA": [6.27, 6.27, 6.34]}, "normal to the film": {"static_permittivity's_numerical_range": {"r²SCAN+rVV10": [80.0, 85.4], "PBEsol": [87.7, 94.5], "LDA": [148, 167]}, "permittivity_between_fields_of_±1_MV_per_cm": {"r²SCAN+rVV10": 181, "PBEsol": 186, "LDA": 363}, "polarisation_gained_in_each_field_uC_per_cm2": {"r²SCAN+rVV10": [7.01, 24.84], "PBEsol": [7.84, 24.96], "LDA": [42.42, 21.66]}, "energy_stored_in_each_field_J_per_cm3": {"r²SCAN+rVV10": [3.5, 4.13], "PBEsol": [3.93, 4.13], "LDA": [4.36, 4.12]}}, "soft_mode_along_a_b_c_per_cm": {"r²SCAN+rVV10": [169, 169, 133], "PBEsol": [157, 157, 125], "LDA": [96, 96, 101]}, "its_share_of_the_ions'_permittivity": {"r²SCAN+rVV10": [0.19, 0.19, 0.1], "PBEsol": [0.2, 0.2, 0.12], "LDA": [0.15, 0.15, 0.22]}, "the_cell's_lowest_and_highest_optical_vibration_per_cm": {"PBEsol": [93, 782]}, "gap_eV": {"r²SCAN+rVV10": 2.6, "PBEsol": 2.19, "LDA": 2.02, "HSE06": 3.71, "dielectric-dependent hybrid": 3.71}, "dielectric-dependent_hybrid's_share_of_exact_exchange": 0.167, "space_group": {"r²SCAN+rVV10": "Pm, with a polar distortion", "PBEsol": "Pm, with a polar distortion", "LDA": "Pm, with a polar distortion"}, "a_b_c_A": {"r²SCAN+rVV10": [3.983, 3.983, 3.967], "PBEsol": [3.97, 3.97, 3.956], "LDA": [3.927, 3.927, 3.92]}, "angles_deg": {"r²SCAN+rVV10": [90.1, 90.1, 89.9], "PBEsol": [90.1, 90.1, 89.9], "LDA": [90.0, 90.0, 89.9]}, "volume_per_formula_unit_A3": {"r²SCAN+rVV10": 62.92, "PBEsol": 62.34, "LDA": 60.44}, "mean_polar_shift_of_Ti_along_a_b_c_A": {"r²SCAN+rVV10": [-0.098, -0.098, 0.079], "PBEsol": [-0.095, -0.095, 0.077], "LDA": [-0.068, -0.068, 0.055]}, "polarisation_of_the_ions'_shifts_by_formal_charges_uC_per_cm2": {"r²SCAN+rVV10": 21.1, "PBEsol": 21.0, "LDA": 15.5}, "mean_angle_at_the_anions_that_join_octahedra_deg": {"r²SCAN+rVV10": 173.0, "PBEsol": 173.1, "LDA": 174.9}, "as_a_film": {"normal_along_a_b_c": [0.58, 0.58, 0.58], "mean_stress_in_the_plane_GPa": {"r²SCAN+rVV10": -0.1, "PBEsol": -0.1, "LDA": 0.0}, "energy_over_the_stress-free_cell_meV_per_formula_unit": {"r²SCAN+rVV10": -0.3, "PBEsol": -0.3, "LDA": -0.2}}, "what_explains_them_in_r²SCAN+rVV10": {"by_element": {"Ba": {"mean_bond_A": 2.818, "shortest_bond_A": 2.75, "coordination": 11.9, "largest_shift_A": 0.09, "mean_PBEsol_born_charge_along_a_b_c_e": [2.79, 2.79, 2.76]}, "Sr": {"mean_bond_A": 2.78, "shortest_bond_A": 2.693, "coordination": 11.7, "largest_shift_A": 0.13, "mean_PBEsol_born_charge_along_a_b_c_e": [2.6, 2.6, 2.6]}, "Ti": {"mean_bond_A": 1.955, "shortest_bond_A": 1.879, "coordination": 5.4, "largest_shift_A": 0.17, "mean_PBEsol_born_charge_along_a_b_c_e": [6.35, 6.35, 6.55]}, "O": {"largest_shift_A": 0.05, "mean_PBEsol_born_charge_along_a_b_c_e": [-3.03, -3.03, -3.09]}}, "framework's_bonds": {"ideal": 24, "lost": 0, "new": 0}, "valence_edge": {"over_the_mean_potential_at_the_oxygen_cores_eV": 122.09, "elements'_shares": {"O": 0.99}}, "conduction_edge": {"over_the_mean_potential_at_the_oxygen_cores_eV": 124.7, "elements'_shares": {"Ti": 0.91, "O": 0.08}}}, "changes": {"from": "perovskite SrTiO₃ with 3 Ba for Sr in 4 formula units, in the lowest arrangement found, stress-free", "1000 over the mean static permittivity": {"r²SCAN+rVV10": -0.3, "PBEsol": -0.1, "LDA": 0.9, "methods_agree_on_the_sign": "too close to tell"}, "the gap, in eV": {"r²SCAN+rVV10": -0.02, "PBEsol": -0.01, "LDA": 0.01, "HSE06": -0.02, "dielectric-dependent hybrid": -0.01, "methods_agree_on_the_sign": "too close to tell"}}, "r²SCAN+rVV10_structure": {"cell_A": [[3.987, 3.987, -0.022], [3.978, -3.978, 0.0], [-0.009, -0.009, -7.934]], "fractional_positions": {"Ba": "0.9943 0.0000 0.4978; 0.4949 0.5000 0.4978; 0.4950 0.5000 0.9980", "Sr": "0.9880 0.0000 0.9959", "Ti": "0.9838 0.5000 0.7457; 0.9842 0.5000 0.2404; 0.4824 0.0000 0.7460; 0.4831 0.0000 0.2407", "O": "0.0050 0.5000 0.5055; 0.0058 0.5000 0.0038; 0.2560 0.2448 0.7564; 0.5045 0.0000 0.5054; 0.2569 0.2454 0.2484; 0.5104 0.0000 0.0039; 0.2560 0.7552 0.7564; 0.2569 0.7546 0.2484; 0.7608 0.2509 0.7565; 0.7608 0.7491 0.7565; 0.7605 0.2513 0.2482; 0.7605 0.7487 0.2482"}}, "notes_on_the_results": {"doubts": ["The dopants have one of several orientations to the film, the same at every strain. In the stress-free cell, PBEsol's permittivity is 46.4 normal to this plane, and 46.4 to 89.2 over the planes that are equivalent without dopants or distortions.", "In r²SCAN+rVV10, PBEsol and the LDA a field of 1 MV/cm seems to switch the cell to another polarisation or form, which may even lie slightly lower, so the permittivity between the fields includes that jump, and may not be reversible.", "In r²SCAN+rVV10, PBEsol and the LDA the cell is polar, so its permittivity may be a frozen ferroelectric's, and far from that at room temperature."]}, "run_times": ["a search with the learned potential PET-MAD, 2 runs (20 atoms): 95 to 110 s each on 16 vCPUs (AMD EPYC).", "PBEsol relaxation in VASP, 8 runs (20 atoms): 146 to 579 s each on 16 vCPUs (AMD EPYC, Intel Xeon).", "PBEsol forces on displaced atoms in VASP, 8 runs (20 atoms): 773 to 1,590 s each on 16 vCPUs (AMD EPYC, Intel Xeon).", "r²SCAN+rVV10 relaxation in VASP, 2 runs (20 atoms): 933 to 1,012 s each on 16 vCPUs (AMD EPYC).", "PBEsol permittivity and Born charges by perturbation theory in VASP, 3 runs (20 atoms): 802 to 1,709 s each on 16 vCPUs (AMD EPYC, Intel Xeon).", "r²SCAN+rVV10 forces on displaced atoms in VASP, 8 runs (20 atoms): 607 to 1,143 s each on 16 vCPUs (AMD EPYC, Intel Xeon).", "r²SCAN+rVV10 relaxation under constant forces in VASP, 5 runs (20 atoms): 653 to 1,601 s each on 16 vCPUs (AMD EPYC, Intel Xeon).", "r²SCAN+rVV10 levels on a fine mesh in VASP (20 atoms): 452 s on 16 vCPUs (AMD EPYC).", "PBEsol relaxation under constant forces in VASP, 2 runs (20 atoms): 279 to 864 s each on 16 vCPUs (AMD EPYC).", "PBEsol levels on a fine mesh in VASP, 3 runs (20 atoms): 173 to 229 s each on 16 vCPUs (AMD EPYC).", "LDA relaxation in VASP, 2 runs (20 atoms): 175 to 351 s each on 16 vCPUs (AMD EPYC).", "LDA forces on displaced atoms in VASP, 5 runs (20 atoms): 135 to 814 s each on 16 vCPUs (AMD EPYC, Intel Xeon).", "LDA permittivity and Born charges by perturbation theory in VASP (20 atoms): 706 s on 16 vCPUs (AMD EPYC).", "LDA relaxation under constant forces in VASP, 2 runs (20 atoms): 681 to 875 s each on 16 vCPUs (AMD EPYC).", "LDA levels on a fine mesh in VASP (20 atoms): 168 s on 16 vCPUs (AMD EPYC).", "HSE06 single point in VASP, 2 runs (20 atoms): 292 to 326 s each on 32 vCPUs (AMD EPYC, Intel Xeon).", "dielectric-dependent hybrid single point in VASP (20 atoms): 403 s on 32 vCPUs (AMD EPYC)."]}